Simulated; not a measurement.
{"formula": "Ni2VSe4", "space_group": "C2/m", "property": "magnetic moments under pressure", "method": {"name": "r²SCAN, from cells of slightly less and more volume with the shape and atoms relaxed, at 0 K", "program": "dft", "known_error": "In our tests of r²SCAN on three strongly magnetic metals, the net moment's fall with pressure was within 12% of the measured one in two of them, but three times too small in YFe₂, and in 29 crystals whose d ln m/d ln V was 1 or more, another meta-GGA found no magnetic order in half, and typically differed by a factor of two in the rest."}, "notes": ["The remaining notes are on the crystal's structure and ground state.", "Without a U, r²SCAN can turn an insulating sulfide or selenide with moments into a metal, as r²SCAN did GaV₄S₈ in our tests, though most such metals had no gap in HSE06 either.", "r²SCAN can give a metal moments that are too large, or that the real one lacks, and can choose the wrong order."], "values": {"log_moment_slope_with_log_volume": 1.22, "hydrostatic_bulk_modulus_GPa": 74.4}, "structure": {"cell": {"a": 12.76, "b": 3.533, "c": 6.365, "beta": 118.8}, "sites": [["Ni", "4i", 0.2582, 0, 0.2825], ["V", "2a", 0, 0, 0], ["Se", "4i", 0.124, 0, 0.4532], ["Se", "4i", 0.3661, 0, 0.0316]], "relaxed_in": "r²SCAN", "starting_structure": "a calculated one from the Alexandria database"}, "ground_state": {"method": "r²SCAN", "program": "dft", "energy_above_hull_meV_per_atom": 41, "magnetic_order": "antiferromagnetic"}, "notes_on_the_results": {"notes": ["With 2% less and more volume (steps of 0.02 in ln V), and the shape and atoms relaxed, in the same magnetic order, the pressure changes by +1.56 and −1.42 GPa, which is a bulk modulus of 74.4 GPa. Each 1% of volume changes a by 0.46%, b by 0.28% and c by 0.34%, and the angles too.", "The integral of the spin density's size, which is 0.63 μB per atom, changes by −2.55% when squeezed and by +2.33% when stretched, so d ln m/d ln V is 1.22."]}, "run_times": {"this_property": ["r²SCAN relaxation in a fixed cell, 7 runs (14 atoms, 384 k-points, spin-polarised): from 36 s (2 steps) to 1.9 min (4 steps) on 16 vCPUs, summing to 9.2 min."]}}